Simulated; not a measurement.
{"formula": "Ba2YInSe5", "space_group": "Cmc2_1", "property": "relaxed structure and ground state", "method": {"name": "rVV10", "program": "VASP 6.6.1", "in_general": "The crystal is relaxed with density functional theory in VASP, a plane-wave PAW code, using rVV10, a nonlocal van der Waals functional, with spin. DFT starts from a learned potential's guess (PET-MAD or PET-OMat) where that lies near the starting structure, and from the starting structure too where the guess goes far. A few collinear magnetic orders are tried wherever a moment survives, and the relaxation keeps the starting symmetry unless such an order lowers it. All this is at 0 K, for perfectly ordered crystals, without zero-point energy, spin–orbit coupling or a Hubbard U. VASP gives the energies, forces and stresses, and our own optimiser moves the atoms and the cell, with the stress corrected for the finite cutoff."}, "values": {"volume_Å3_per_atom": 30.71, "density_g_per_cm3": 5.25, "formation_energy_eV_per_atom": -1.661, "band_gap_eV": 0.91, "least_direct_gap_eV": 0.91, "magnetic_order": "none"}, "structure": {"cell": {"a": 4.321, "b": 19.031, "c": 13.445}, "sites": [["Ba", "4a", 0, 0.1173, 0], ["Ba", "4a", 0, 0.1334, 0.3686], ["Y", "4a", 0, 0.2111, 0.6648], ["In", "4a", 0, 0.4505, 0.2444], ["Se", "4a", 0, 0.0499, 0.6282], ["Se", "4a", 0, 0.2906, 0.0242], ["Se", "4a", 0, 0.3131, 0.314], ["Se", "4a", 0, 0.357, 0.6818], ["Se", "4a", 0, 0.4938, 0.9188]], "relaxed_in": "rVV10", "starting_structure": "a measured one from the Crystallography Open Database", "before_relaxation": {"space_group": "Cmc2_1", "cell": {"a": 4.252, "b": 18.74, "c": 13.271}, "sites": [["Ba", "4a", 0, 0.1171, 0], ["Ba", "4a", 0, 0.1325, 0.3682], ["Y", "4a", 0, 0.211, 0.6635], ["In", "4a", 0, 0.4481, 0.2447], ["Se", "4a", 0, 0.0502, 0.6319], ["Se", "4a", 0, 0.291, 0.0235], ["Se", "4a", 0, 0.313, 0.3119], ["Se", "4a", 0, 0.357, 0.6816], ["Se", "4a", 0, 0.4951, 0.9156]]}}, "measured": ["Measured at 153 K: a = 4.252 Å, b = 18.740 Å and c = 13.271 Å (Yin et al., Inorganic Chemistry, 2012; COD 4329518). The relaxed volume is 4.5% larger. In the measured cell, the relaxed fractional coordinates put every atom within 0.06 Å of its measured place."], "notes_on_the_results": {"notes": ["Relaxed Ba₂YInSe₅: space group Cmc2_1, 18 atoms in the primitive cell, 30.71 Å³ per atom, 5.25 g/cm³", "Neighbours: Ba1 and Ba2 have 8 Se at 3.30 to 3.83 Å. Y has 6 Se at 2.79 to 3.11 Å [YSe₆ octahedron, uneven bonds, angles 83 to 98°]. In has 4 Se (1 at 2.57, 2 at 2.67 and 1 at 2.78 Å) [InSe₄, with angles of 95, 101, 108 and 122°]. Se1 has 2 In at 2.67 Å (108° apart), 1 Y at 3.11 Å and 2 Ba at 3.62 and 3.83 Å. Se2 has 2 Y at 2.87 Å (98° apart) and 3 Ba (1 at 3.32 and 2 at 3.34 Å). Se3 has 1 In at 2.78 Å, 2 Y at 2.98 Å and 3 Ba (1 at 3.50 and 2 at 3.56 Å). Se4 has 1 Y at 2.79 Å and 4 Ba (2 at 3.30 and 2 at 3.32 Å). Se5 has 1 In at 2.57 Å and 4 Ba (2 at 3.31 and 2 at 3.37 Å). The shortest Y–In distance is 3.91 Å.", "Formation energy: −1.661 eV per atom, from bcc Ba (space group Im-3m), hcp Y (space group P6_3/mmc), fcc In (space group Fm-3m, not its usual form) and trigonal Se (space group P3_121).", "Magnetism: no moments survive from a start with parallel spins.", "Band gap (rVV10): 0.91 eV, direct, at Γ."]}, "run_times": {"this_calculation": ["VASP, rVV10 single point, 3 runs (18 atoms): from 4.5 min (81 k-points) to 22 min (80 k-points) on 32 vCPUs (AMD EPYC), summing to 32 min.", "The learned potential PET-OMat, finite-difference Hessian to precondition DFT's relaxation (18 atoms): 10 s on 4 vCPUs (AMD EPYC).", "VASP, rVV10 relaxation (18 atoms, 20 k-points, 6 steps): 6.2 min on 32 vCPUs (AMD EPYC).", "VASP, rVV10 single point with band energies (18 atoms, 81 k-points, bands at 73 k-points): 8.8 min on 32 vCPUs (AMD EPYC).", "Together these used 25 vCPU-hours."]}}